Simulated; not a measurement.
{"formula": "Cu2ScInO4", "space_group": "P-3m1", "property": "point defect", "of": {"defect": "Ho on In's site"}, "method": {"name": "r²SCAN supercell at one k-point, searched from several starting structures in PBEsol, corrected for its size, and set against HSE06's band edges, with the 4f electrons of Ho held in the core, as many as Ho³⁺ has", "program": "VASP 6.6.1, with our DFT code for the band edges and the permittivity, and pydefect 0.10.1 for the correction", "known_error": "This sort of defect wasn't checked systematically, but donors' levels deeper than 0.1 eV were 0.4 eV from measured ones on average, and anion vacancies' 0.6 eV; any level at which the 4f shell of Ho gains or loses an electron is missing, and so is any charge that needs one; formation energies were 0.5 eV off for Schottky and Frenkel pairs, nearly all in halides, and a like calculation of neutral oxygen vacancies was 0.8 eV off."}, "notes": ["Charges from +2 to −2 were calculated, in a supercell of 72 atoms whose images lie 9.8 Å apart. There, at one mean-value k-point, away from Γ, VASP relaxed 15 defect structures with PBEsol, and then, with r²SCAN, the best at each charge that the defect held. A relaxation stops, often at its first step in the second functional, once it is predicted to gain under 4 meV more in the first or 8 meV in the second, and that gain is counted. One that runs out of steps may have up to 50 meV left. The size correction (after Kumagai and Oba) uses a static permittivity of 7.3 to 12.2 by axis.", "The 4f electrons of Ho are held in the core, so any band edge, level or trapping that they would bring is left out.", "O₂ is taken as no richer than at 1000 K and 1 bar, and all else is at 0 K.", "An electron that might trap itself beside it wasn't sought. Only the nearest neighbours are listed, so longer bonds may be left out.", "The remaining notes are on the crystal's structure and ground state.", "r²SCAN binds monovalent Cu in oxides too weakly against divalent Cu and the metal, by about 0.1 eV for each Cu atom in our test against measurement. So it makes Cu₂O unstable against CuO and Cu, though the real one is stable.", "r²SCAN puts Cu's and Ag's filled d levels too high, so such a compound's gap is typically 0.8 to 1.5 eV too narrow, and can close."], "structure": {"cell": {"a": 3.26, "c": 11.46}, "sites": [["Cu", "2d", "1/3", "2/3", 0.2455], ["Sc", "1a", 0, 0, 0], ["In", "1b", 0, 0, 0.5], ["O", "2d", "1/3", "2/3", 0.0871], ["O", "2d", "1/3", "2/3", 0.4056]], "relaxed_in": "r²SCAN", "starting_structure": "a calculated one from the Open Quantum Materials Database"}, "values": {"host_band_gap_eV": 2.11, "stable_charges": [0], "transition_levels": [], "formation_energy_with_fermi_level_at_valence_band_top_eV": {"0": 0.47}, "formation_energy_with_fermi_level_in_mid_gap_eV": 0.47, "growth_for_these_energies": {"favours_the_defect": "most", "chemical_potentials_from_elements_at_0_K_eV": {"Ho": -7.58, "In": -2.31}, "in_equilibrium_with": ["the phases into which the crystal would decompose, in its place", "solid In₂O₃ from the Materials Project", "solid Sc₂O₃ from the Materials Project", "solid Ho₃ScO₆ from the Materials Project"]}}, "ground_state": {"method": "r²SCAN", "program": "our DFT code", "energy_above_hull_meV_per_atom": 19, "magnetic_order": "none"}, "notes_on_the_results": {"notes": ["Aligned by the mean electrostatic potential, HSE06's valence-band top lies 0.74 eV below r²SCAN's, and its conduction-band bottom 0.28 eV above r²SCAN's, whose gap is 1.09 eV with the supercell's settings. Unless it is said below, a deep level stays put while those edges move, so its depth changes by that edge's shift.", "The defect is neutral at every Fermi level, with no level in the gap.", "At a charge of 0, it has 6 O at 2.24 Å, where In had 6 O at 2.17 Å.", "These energies put the crystal 19 meV per atom above its competing phases of other formulas, which is within the functional's error, so it is taken as level with them, which narrows the chemical potentials' range or fixes them."]}, "run_times": {"this_property": ["Our DFT code, r²SCAN single point (8 atoms, 98 k-points): 5 s on 4 vCPUs (Intel Xeon).", "Our DFT code, HSE06 single point with band energies (8 atoms, 192 k-points, bands at 4 k-points): 53 s on 16 vCPUs (Intel Xeon).", "Our DFT code, r²SCAN single point with band energies (8 atoms, 225 k-points, bands at 4 k-points): 4 s on 4 vCPUs (Intel Xeon).", "Our DFT code, r²SCAN DFPT Γ-point phonons, permittivity and Born charges with their ground state (8 atoms, 192 k-points, further k-points of its own for the field's response): 23 s on 16 vCPUs (AMD EPYC).", "pydefect, finite-size charge corrections, 12 runs: 2 to 3 s each on 4 vCPUs, summing to 26 s.", "Its runs, timed or not, include those on the perfect crystal, and any on an element, but not those behind its hull of competing phases."]}}